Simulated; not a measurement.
{"formula": "Na3PaO4", "space_group": "Cmmm", "property": "band gap", "method": {"name": "HSE06, without phonons or spin–orbit coupling, but for the values that name the coupling", "program": "dft", "known_error": "In our three tests on gaps that end in an empty f level, HSE06 without spin–orbit coupling lay 0 to 1.1 eV above the measured optical gap."}, "notes": ["The change that spin–orbit coupling makes to the gap is from HSE06 made self-consistent with it.", "Coordinates of k are in the reciprocal axes of the conventional cell.", "The remaining notes are on the crystal's structure and ground state.", "Few compounds of Pa have been made, so a missing competing phase is likelier than usual."], "caution": "The crystal's structure or ground state is in some doubt; see the notes after the results.", "structure": {"cell": {"a": 6.787, "b": 9.257, "c": 3.532}, "sites": [["Na", "2a", 0, 0, 0], ["Na", "4f", 0.25, 0.25, 0.5], ["Pa", "2b", 0.5, 0, 0], ["O", "4h", 0.2861, 0, 0.5], ["O", "4i", 0, 0.2786, 0]], "relaxed_in": "r²SCAN", "starting_structure": "a calculated one from the Alexandria database"}, "values": {"band_gap_eV": 4.99, "gap_type": "direct", "valence_top_at": "zone-boundary point k = (0, 1, 0)", "conduction_bottom_at": "zone-boundary point k = (0, 1, 0)", "least_direct_gap_eV": 4.99, "band_gap_with_spin_orbit_eV": 4.87, "least_direct_gap_with_spin_orbit_eV": 4.87}, "ground_state": {"method": "r²SCAN", "program": "dft", "energy_above_hull_meV_per_atom": 21, "band_gap_eV": 3.35, "band_gap_with_spin_orbit_eV": 3.22, "magnetic_order": "none"}, "notes_on_the_results": {"notes": ["The remaining notes are on the crystal's structure and ground state.", "The crystal lies 21 meV per atom above another structure of this formula, one built by analogy with a form of Na₃NpO₄, in space group Fmmm."]}, "run_times": {"this_property": ["HSE06 single point with band energies, 2 runs (8 atoms): 12 s (45 k-points, bands at 1 k-point) and 44 s (54 k-points, bands at 4 k-points) on 16 vCPUs (Intel Xeon).", "HSE06+SOC single point with band energies (8 atoms, 45 k-points, bands at 1 k-point): 76 s on 16 vCPUs (Intel Xeon).", "Together these used 35 vCPU-minutes."]}}